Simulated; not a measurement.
{"formula": "Pt2Al", "space_group": "Pnma", "property": "Raman spectrum", "method": {"name": "harmonic modes at Γ, from force constants by perturbation theory in r²SCAN", "program": "The DFT code, with our own scripts for the modes and their symmetries", "known_error": "In our tests on 8 metals, half of 23 measured Raman lines were met within 2.1%, but three were 13 to 15% off."}, "notes": ["The lines' areas aren't calculated.", "The k-points can move a metal's low modes far: in our tests a denser mesh raised one by half in one metal, and made a large imaginary one real in another.", "The values leave out spin–orbit coupling."], "caution": "Some of these results are doubtful; see the notes after them.", "structure": {"cell": {"a": 5.419, "b": 4.07, "c": 7.939}, "sites": [["Pt", "4c", 0.0454, 0.25, 0.2092], ["Pt", "4c", 0.1593, 0.25, 0.5684], ["Al", "4c", 0.1892, 0.25, 0.8962]], "relaxed_in": "r²SCAN", "starting_structure": "a calculated one from the Materials Project"}, "values": {"lines_allowed_by_symmetry": 18, "strongest_line_cm-1": null, "strongest_line_percent_of_area": null, "strongest_line_efficiency_1e-9_per_cm_per_sr": null, "total_efficiency_1e-9_per_cm_per_sr": null, "lines": [{"frequency_cm-1": 61, "symmetry": "Ag", "kinetic_energy_and_motion": "Pt 96%"}, {"frequency_cm-1": 83, "symmetry": "B1g", "kinetic_energy_and_motion": "Pt 99%"}, {"frequency_cm-1": 84, "symmetry": "Ag", "kinetic_energy_and_motion": "Pt 89%"}, {"frequency_cm-1": 88, "symmetry": "B2g", "kinetic_energy_and_motion": "Pt 99%"}, {"frequency_cm-1": 93, "symmetry": "B3g", "kinetic_energy_and_motion": "Pt 97%"}, {"frequency_cm-1": 94, "symmetry": "Ag", "kinetic_energy_and_motion": "Pt 99%"}, {"frequency_cm-1": 102, "symmetry": "B2g", "kinetic_energy_and_motion": "Pt 90%"}, {"frequency_cm-1": 118, "symmetry": "B2g", "kinetic_energy_and_motion": "Pt 99%"}, {"frequency_cm-1": 126, "symmetry": "B3g", "kinetic_energy_and_motion": "Pt 97%"}, {"frequency_cm-1": 133, "symmetry": "Ag", "kinetic_energy_and_motion": "Pt 92%"}, {"frequency_cm-1": 135, "symmetry": "B1g", "kinetic_energy_and_motion": "Pt 90%"}, {"frequency_cm-1": 168, "symmetry": "B2g", "kinetic_energy_and_motion": "Pt 96%"}, {"frequency_cm-1": 236, "symmetry": "Ag", "kinetic_energy_and_motion": "Al 81%, Pt 19%"}, {"frequency_cm-1": 253, "symmetry": "B2g", "kinetic_energy_and_motion": "Al 87%"}, {"frequency_cm-1": 307, "symmetry": "Ag", "kinetic_energy_and_motion": "Al 95%"}, {"frequency_cm-1": 310, "symmetry": "B1g", "kinetic_energy_and_motion": "Al 89%"}, {"frequency_cm-1": 319, "symmetry": "B2g", "kinetic_energy_and_motion": "Al 97%"}, {"frequency_cm-1": 319, "symmetry": "B3g", "kinetic_energy_and_motion": "Al 94%"}], "optical_modes_by_where_symmetry_allows_them": {"Raman": "6Ag + 3B1g + 6B2g + 3B3g", "infrared": "5B1u + 2B2u + 5B3u", "neither Raman nor infrared": "3Au"}}, "ground_state": {"method": "r²SCAN", "program": "dft", "energy_above_hull_meV_per_atom": 0, "magnetic_order": "none"}, "notes_on_the_results": {"notes": ["In r²SCAN the crystal has no gap, so any laser would be in resonance.", "A separate calculation of its harmonic spectrum, by frozen waves, found no imaginary mode at its own wavevectors."]}, "run_times": {"this_property": ["r²SCAN DFPT Γ-point phonons with their ground state (12 atoms, 500 k-points): 12 min on 16 vCPUs (AMD EPYC)."]}}